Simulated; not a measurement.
{"formula": "CuP2Se", "space_group": "Pbca", "property": "Bader charges", "method": {"name": "r²SCAN+rVV10, with Bader's analysis of the density", "program": "our DFT code", "known_error": "In our tests on over 100 crystals, our DFT code's and VASP's mean charges of an element differed by 0.01 e in the median, and by about 0.3 e at most, in perchlorates, where our DFT code's match a calculation with all the electrons."}, "notes": ["Sites are numbered by element in the order of the structure's list, and are given only where an element's atoms differ by 0.05 e or more.", "A Bader charge is not an oxidation state: in a salt it's usually smaller, and in an alloy it also counts how the atoms share the space.", "Our own script averages the atoms' charges, and gives any maximum of the density on a bond between two like atoms of a non-metal or metalloid to those atoms.", "The remaining notes are on the crystal's structure and ground state.", "r²SCAN+rVV10 puts Cu's and Ag's filled d levels too high, so such a compound's gap is typically 0.6 to 1.1 eV too narrow, and can close."], "structure": {"cell": {"a": 5.596, "b": 6.492, "c": 16.638}, "sites": [["Cu", "8c", 0.1613, 0.0742, 0.1205], ["P", "8c", 0.1975, 0.7161, 0.4072], ["P", "8c", 0.1959, 0.52, 0.996], ["Se", "8c", 0.0095, 0.7447, 0.6807]], "relaxed_in": "r²SCAN+rVV10", "starting_structure": "a calculated one from the Materials Cloud three-dimensional crystals database, as copied in the data set Massive Atomic Diversity"}, "values": {"mean_charges_e": {"Cu": 0.38, "P": 0.01, "Se": -0.4}, "charges_of_unlike_sites_e": {"P1": 0.08, "P2": -0.06}, "mean_basin_volumes_Å3": {"Cu": 13.7, "P": 17.0, "Se": 27.9}}, "ground_state": {"method": "r²SCAN+rVV10", "program": "our DFT code", "energy_above_hull_meV_per_atom": 0, "magnetic_order": "none"}, "run_times": {"this_property": ["Our DFT code, r²SCAN+rVV10 single point with Bader charges (32 atoms, 72 k-points): 34 s on 16 vCPUs (AMD EPYC)."]}}